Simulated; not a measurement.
{"property": "XPS core-level shifts at a defect", "host": "α-Al₂O₃", "formula": "Al2O3", "space_group": "R-3c", "defect": "Ga on a site of Al next to a vacancy of O", "symbol": "Ga_Al–v_O(-2)", "charge": -2, "series": ["Core-level shifts of Ga in α-Al₂O₃", "Core-level shifts of the host's atoms around a guest on a site of Al next to a vacancy of O in α-Al₂O₃"], "method": "Every value is calculated by DFT, and not measured, in the plane-wave PAW program VASP 6.6.1. The cell has 190 sites, on a lattice from r²SCAN in our DFT code, with one mean-value k-point, a cutoff of 410 eV, a finer grid for the density than usual and the PAW files Al_GW, Ga_d_GW and O. The start is the lowest state of this charge in an earlier search of many sites, shapes and spins, in r²SCAN and HSE06. Its relaxation is in the meta-GGA r²SCAN, as a closed shell. That state's bonds, charges and core levels are used to choose at most three atoms, within 5.5 Å of the defect. On that structure, r²SCAN, the screened hybrid HSE06 and the GGA PBEsol give each one's binding energy as the difference of two total energies (ΔSCF), without and with a whole core hole. Its electron leaves the cell, the valence electrons relax, and the atoms and the other core electrons are held. The hole has no spin, and there is no spin–orbit coupling. Such an energy holds a constant of the PAW file, so only its shift is given, from a reference in the same supercell. Our own code aligns each cell with the perfect one by its far atoms' core levels, and takes out the potential of a charged defect's images, as Kumagai and Oba's point charges (Phys. Rev. B 89, 195205) in the crystal's calculated static permittivity. Bader charges are from critic2, with the smooth valence density summed in the whole density's basins, so they can differ from all-electron ones. The warm-ups start from neutral atoms' density, which in a charged cell draws a harmless warning from VASP's mixer (BRMIX).", "definitions": "A positive shift is to a higher binding energy. It's that between two peaks of one sample, with one Fermi level, in the limit of few defects. A defect that moves the Fermi level also moves all the peaks together, which isn't counted. A charged defect's own potential is counted, with no screening by free carriers or by a nearby defect of the other sign. The initial-state part is from the Kohn–Sham core level in the ground state, and the screening part is the rest, which is negative where the electrons screen the hole better than at the reference. The final state is the one that an SCF with a closed shell reached, and there are no satellites, widths or intensities. Few atoms lie beside a dilute defect, so a shift doesn't show that its peak could be seen. A small v is a vacancy.", "lab_check": "This method missed its lab check, whose mark was a mean miss of 25%. On 36 shifts of a host's atom with one or two known bonds changed, r²SCAN's mean miss was 0.63 eV, or 56% of the measured shifts' mean size (59% in HSE06 and 52% in PBEsol). Of the 34 that were measured at 0.3 eV or more, it gave 33 the right sign and 1 almost no shift, but it gave the smaller shift of Si–H in silicon the wrong sign. All are lines of O, C, Si, Ge or As, so no metal's line was checked, and none was measured at a lone defect in a bulk crystal. They are of the same bond at a surface, at an interface or in a film, where its strain, screening and charge differ. Our shift was too large in 13 of the 14 where our defect was charged (mostly O–H), and too small in 15 of the 22 where it was neutral. On 6 shifts between two forms of a guest, mostly in heavily doped or implanted samples, r²SCAN's mean miss was 2.55 eV (89%), with every sign right. Most of that miss is from two shifts in SiO₂ between forms of opposite charge, which it made about 2.5 times too large.", "known_error": "In our tests in r²SCAN, a cell about twice as large moved 35 shifts at 16 charged defects by a mean 0.02 eV (1.5% of their mean size) and at most 0.08, and 12 shifts at 6 neutral ones by a mean 0.04 eV (6%) and at most 0.15, at a deep defect in silicon. A cutoff of 600 eV with harder PAW files for the light elements moved 20 shifts by a mean 0.01 eV (0.7%). Like atoms' core levels in the perfect cells differ by up to 0.04 eV, and mostly by under 0.01, so a shift of under 0.1 eV means little. Searching 61 defects again, with three times the random moves, found a lower state at 7 of their 183 stable charges (4%).", "notes": ["In our tests on a few gas molecules, the frozen core of this PAW file for Al put two Al 2p shifts a mean 0.15 eV (12%) off all-electron ΔSCF's in PySCF."], "lines": [{"line": "Ga 2p", "atom": "Ga1", "which": "the defect's own Ga", "neighbours_in_r²SCAN": "4 O at 2.13 to 2.73 Å and 3 Al at 2.33 to 2.65 Å", "Bader_charge_in_r²SCAN_e": -0.47, "against": "the line of Ga_Al(0) in the same crystal", "shift_eV": {"r²SCAN": -2.87, "HSE06": -2.88, "PBEsol": -2.68}, "agreement_between_methods": "The three methods agree on the sign. They span 0.20 eV, or 7% of their mean size.", "parts_in_r²SCAN_eV": {"initial_state": -2.0, "screening": -0.87}, "alignment_and_images_included_in_r²SCAN_eV": -0.72, "reference_sites_in_r²SCAN": [{"neighbours": "6 O at 1.90 to 2.05 Å", "Bader_charge_e": 1.98}]}, {"line": "Al 2p", "atom": "Al7", "which": "the Al whose bonds the defect changes most, or one of several such, which is on or near a site of its own, 2.3 Å from the nearest part of the defect", "neighbours_in_r²SCAN": "5 O at 1.87 to 2.11 Å and 1 Ga at 2.33 Å", "Bader_charge_in_r²SCAN_e": 2.31, "against": "the line of Al in the perfect crystal", "shift_eV": {"r²SCAN": -2.64, "HSE06": -2.59, "PBEsol": -2.47}, "agreement_between_methods": "The three methods agree on the sign. They span 0.17 eV, or 7% of their mean size.", "parts_in_r²SCAN_eV": {"initial_state": -2.0, "screening": -0.64}, "alignment_and_images_included_in_r²SCAN_eV": -0.68, "reference_sites_in_r²SCAN": [{"neighbours": "6 O at 1.86 to 1.97 Å", "Bader_charge_e": 2.52}]}, {"line": "O 1s", "atom": "O2", "which": "the O whose bonds the defect changes most, or one of several such, which is on or near a site of its own, 1.9 Å from the nearest part of the defect", "neighbours_in_r²SCAN": "3 Al at 1.82 to 1.90 Å and 1 Ga at 2.15 Å", "Bader_charge_in_r²SCAN_e": -1.61, "against": "the line of O in the perfect crystal", "shift_eV": {"r²SCAN": -1.44, "HSE06": -1.42, "PBEsol": -1.39}, "agreement_between_methods": "The three methods agree on the sign. They span 0.05 eV, or 4% of their mean size.", "parts_in_r²SCAN_eV": {"initial_state": -1.05, "screening": -0.39}, "alignment_and_images_included_in_r²SCAN_eV": -0.7, "reference_sites_in_r²SCAN": [{"neighbours": "4 Al at 1.86 to 1.97 Å", "Bader_charge_e": -1.68}]}], "structure_in_r²SCAN": {"shape": "One Ga lies 0.82 Å from a 4-fold site of O, with 4 O at 2.13 to 2.73 Å and 3 Al at 2.33 to 2.65 Å. A 6-fold site of Al is empty, 1.11 Å from the Ga.", "largest_force_eV_per_Å": 0.03, "triplet_above_the_closed_shell_at_this_structure_and_k_point_eV": 1.07, "nearest_and_most_shifted_atoms": {"columns": "atom, x, y and z (Å from the defect's middle), Bader charge (e), and initial-state shift (eV; Al 2p, Ga 2p and O 1s) from its own site in the perfect crystal, or for one of the defect's own atoms from its reference", "rows": ["Ga1 -0.152 -0.463 0.267 -0.47 -2.00", "O2 1.841 0.269 0.631 -1.61 -1.05", "O3 -0.624 2.067 0.611 -1.64 -1.87", "O4 0.861 -0.866 -1.563 -1.61 -0.83", "O5 0.900 1.789 -1.723 -1.65 -1.87", "O6 -1.484 0.519 -1.898 -1.66 -2.18", "Al7 0.295 -2.415 1.458 +2.31 -2.00", "Al8 -2.241 -0.683 -0.844 +2.41 -1.71", "Al9 0.108 0.510 -2.782 +2.53 -1.21", "Al10 0.135 3.054 -0.752 +2.52 -1.09", "Al11 -2.221 -0.948 1.853 +2.49 -0.48", "Al12 2.500 -0.907 -0.713 +2.52 -0.70", "O13 2.000 -2.286 0.650 -1.70 -1.13", "O14 0.999 -1.050 2.908 -1.70 -1.02", "O15 -1.476 0.537 2.698 -1.69 -0.48", "O16 -1.504 -2.380 -1.577 -1.69 -0.72", "Al17 -2.285 1.919 -2.518 +2.51 -1.21"]}, "references": {"Ga_Al(0)": "One Ga lies on a 6-fold site of Al, with 6 O at 1.90 to 2.05 Å."}, "primitive_cell_Å": ["-4.7596 0.0000 0.0000", "2.3798 -4.1219 0.0000", "-2.3798 1.3740 4.3321"], "supercell_matrix": [[-2, -3, -1], [0, 2, -1], [3, 0, -1]], "nearest_image_Å": 12.7}, "run_times": ["r²SCAN relaxation in VASP, with core levels and a triplet's single point, 2 runs (189 to 190 atoms): 430 to 518 s each on 16 vCPUs (AMD EPYC, Intel Xeon).", "r²SCAN relaxation of the perfect cell in VASP, with core levels (190 atoms): 185 s on 16 vCPUs (Intel Xeon).", "r²SCAN single point in VASP, and its Bader charges in critic2, 3 runs (189 to 190 atoms): 443 to 488 s each on 16 vCPUs (AMD EPYC, Intel Xeon).", "r²SCAN single points without a core hole and with each, in VASP, from a semilocal warm-up, 4 runs (189 to 190 atoms): 357 to 1,037 s each on 16 vCPUs (AMD EPYC, Intel Xeon).", "HSE06 single point without a core hole, in VASP, from a semilocal warm-up, 3 runs (189 to 190 atoms): 898 to 1,088 s each on 16 vCPUs (AMD EPYC).", "HSE06 single point with a core hole, in VASP, from a semilocal warm-up, 6 runs (189 to 190 atoms): 917 to 1,373 s each on 16 vCPUs (AMD EPYC, Intel Xeon).", "PBEsol single points without a core hole and with each, in VASP, from a semilocal warm-up, 4 runs (189 to 190 atoms): 172 to 500 s each on 16 vCPUs (AMD EPYC, Intel Xeon).", "PBEsol single point without a core hole, in VASP, from a semilocal warm-up (190 atoms): 137 s on 16 vCPUs (AMD EPYC)."]}